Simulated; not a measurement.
{"formula": "TlMnZrF7", "space_group": "Cmcm", "property": "band gap and magnetic moments under pressure", "method": {"name": "r²SCAN+U (U = 1.7 eV on Mn), from cells of slightly less and more volume with the shape and atoms relaxed, at 0 K", "program": "dft", "known_error": "In our tests of r²SCAN on nine mostly stiff crystals without moments, the gap's dE/d ln V was on average 1.0 eV from the measured one and its dE/dP 7 meV per GPa, though a soft crystal's error per GPa can be many times that, and those tests say nothing of a magnet's slopes."}, "notes": ["The slopes leave out spin–orbit coupling, which can change them.", "The remaining notes are on the crystal's structure and ground state.", "A measured crystal that otherwise matches it is reported with a distortion to a lower symmetry, which the calculated one lacks.", "In our tests on five chlorides and bromides, the gap in r²SCAN with a U was up to 1.5 eV too narrow. We have tested no fluoride, whose gap may be several eV too narrow.", "With spin–orbit coupling a gap in r²SCAN+U is usually too narrow, so it needn't be nearer the real one than the gap without.", "r²SCAN+U can choose the wrong magnetic order, or give one to a crystal that really has none."], "caution": "The crystal's structure or ground state is in some doubt; see the notes after the results.", "values": {"gap_slope_with_pressure_meV_per_GPa": -47.7, "gap_slope_with_log_volume_eV": 3.26, "least_direct_gap_slope_with_log_volume_eV": 3.35, "log_moment_slope_with_log_volume": 0.01, "hydrostatic_bulk_modulus_GPa": 68.3}, "structure": {"cell": {"a": 6.679, "b": 10.962, "c": 8.299}, "sites": [["Tl", "4a", 0, 0, 0], ["Mn", "4c", 0, 0.3084, 0.25], ["Zr", "4c", 0, 0.6908, 0.25], ["F", "4c", 0, 0.5046, 0.25], ["F", "8f", 0, 0.2999, 0.506], ["F", "8g", 0.1828, 0.848, 0.25], ["F", "8g", 0.198, 0.1416, 0.25]], "relaxed_in": "r²SCAN+U (U = 1.7 eV on Mn)", "starting_structure": "a measured one from the Crystallography Open Database"}, "ground_state": {"method": "r²SCAN+U", "program": "dft", "energy_above_hull_meV_per_atom": 0, "band_gap_eV": 4.64, "band_gap_with_spin_orbit_eV": 4.36, "magnetic_order": "antiferromagnetic", "kind_of_order_is_decided_in_this_method": false}, "notes_on_the_results": {"notes": ["With 2% less and more volume (steps of 0.02 in ln V), and the shape and atoms relaxed, in the same magnetic order, the pressure changes by +1.44 and −1.29 GPa, which is a bulk modulus of 68.3 GPa. Each 1% of volume changes a by 0.24%, b by 0.50% and c by 0.26%.", "The r²SCAN+U gap changes by −66 meV when squeezed and by +64 meV when stretched, so dE/d ln V is 3.26 eV and dE/dP is −47.7 meV per GPa.", "The least direct gap changes by −71 meV when squeezed and by +63 meV when stretched, so its dE/d ln V is 3.35 eV and its dE/dP is −49.1 meV per GPa.", "The integral of the spin density's size, which is 0.50 μB per atom, changes by −0.02% when squeezed and by +0.02% when stretched, so d ln m/d ln V is 0.01.", "The remaining notes are on the crystal's structure and ground state.", "The crystal's relaxation began in space group P2_1/m with 20 atoms in the primitive cell, and ended within 0.03 Å of the higher symmetry of space group Cmcm.", "The magnetic order is undecided, since the lowest states are too close to rank with confidence.", "The gap depends on the order: in r²SCAN+U and on the same k-points, another state, with a net moment of 5.0 μB per formula unit, has a gap that is 0.20 eV narrower.", "The ground state's band edges weren't searched for again with spin–orbit coupling, so its gap with that may be too wide."]}, "run_times": {"this_property": ["r²SCAN+U relaxation in a fixed cell, 9 runs (40 atoms, 72 k-points, spin-polarised): from 51 s (1 step) to 4.2 min (7 steps) on 16 vCPUs (AMD EPYC), summing to 18 min.", "r²SCAN+U single point with band energies, 3 runs (40 atoms, 72 k-points, bands at 80 k-points, spin-polarised): 88 s to 1.8 min each on 16 vCPUs (AMD EPYC), summing to 4.9 min.", "Together these used 6.2 vCPU-hours."]}}